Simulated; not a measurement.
{"formula": "Cs2PSe5", "space_group": "P-1", "property": "Bader charges", "method": {"name": "r²SCAN+rVV10, with Bader's analysis of the density", "program": "our DFT code", "known_error": "In our tests on over 100 crystals, our DFT code's and VASP's mean charges of an element differed by 0.01 e in the median, and by about 0.3 e at most, in perchlorates, where our DFT code's match a calculation with all the electrons."}, "notes": ["Sites are numbered by element in the order of the structure's list, and are given only where an element's atoms differ by 0.05 e or more.", "A Bader charge is not an oxidation state: in a salt it's usually smaller, and in an alloy it also counts how the atoms share the space.", "Our own script averages the atoms' charges, and gives any maximum of the density on a bond between two like atoms of a non-metal or metalloid to those atoms.", "The remaining notes are on the crystal's structure and ground state.", "The gap in r²SCAN+rVV10 is typically 20 to 30% too narrow, by our tests."], "structure": {"cell": {"a": 7.371, "b": 7.434, "c": 10.161, "alpha": 85.92, "beta": 88.45, "gamma": 86.04}, "sites": [["Cs", "2i", 0.1954, 0.3562, 0.361], ["Cs", "2i", 0.2176, 0.7789, 0.9676], ["P", "2i", 0.2514, 0.2886, 0.7799], ["Se", "2i", 0.0198, 0.1648, 0.7061], ["Se", "2i", 0.2708, 0.276, 0.9956], ["Se", "2i", 0.3069, 0.5421, 0.6732], ["Se", "2i", 0.4006, 0.8936, 0.4586], ["Se", "2i", 0.4897, 0.908, 0.2383]], "relaxed_in": "r²SCAN+rVV10", "starting_structure": "a calculated one from the Materials Project"}, "values": {"mean_charges_e": {"Cs": 0.81, "P": 0.52, "Se": -0.43}, "charges_of_unlike_sites_e": {"Se1": -0.61, "Se2": -0.66, "Se3": -0.6, "Se4": -0.08, "Se5": -0.19}, "mean_basin_volumes_Å3": {"Cs": 39.4, "P": 15.4, "Se": 36.5}}, "ground_state": {"method": "r²SCAN+rVV10", "program": "our DFT code", "energy_above_hull_meV_per_atom": 1, "magnetic_order": "none"}, "run_times": {"this_property": ["Our DFT code, r²SCAN+rVV10 single point with Bader charges (16 atoms, 75 k-points): 26 s on 16 vCPUs (AMD EPYC)."]}}